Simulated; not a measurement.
{"material": "amorphous Ge₀.₉Mg₀.₁O₁.₉ on GaN", "family": "amorphous insulators on GaN and silicon carbide", "design": {"channel": "GaN", "host": "Ge", "guest": "Mg", "share": 0.1, "nitrogen": 0}, "what": "one cell of amorphous Ge₀.₉Mg₀.₁O₁.₉", "formula": "Mg4Ge36O76", "method": "Quenched from the melt with the learned potential PET-MAD, which also gave the vibrations, and relaxed with its cell in r²SCAN (our DFT code). The gap with vibrations is from one snapshot, so its difference from the gap at rest is noisy. A gap is at Γ. It passes over one filled level for every 20 anions, and up to as many empty ones that are spread over fewer than ten atoms. The optical permittivity is from r²SCAN in VASP.", "check_against_measurements": {"summary": "Barriers for holes were compared with 18 photoemission values from three groups, mostly of simple oxides on GaN. A change of insulator within one group's values was 0.63 eV off, against 1.03 eV for predicting no change, but among the metal oxides alone it was hardly better than predicting no change. Barriers for electrons failed the same check (1.6 eV off, no better than no change), and oxynitrides, the interface's own dipole and the other properties are unchecked.", "properties": {"barrier for holes": {"bar": "missed, with an error in a change of 0.63 eV, where 0.5 was allowed and predicting no change gives 1.03", "least_change_taken_as_resolved": "0.65 eV"}}, "failed": {"barrier for electrons": "an error in a change of 1.63 eV, against a bar of 0.50 and 1.60 for predicting no change"}}, "known_limit": "Against 12 measured cases on GaN and SiC, ten of this method's conduction edges were within about 0.8 eV, as often high as low. MgO's was about 3 eV too low, and that of an oxide of Al and Ti 1.5 eV too high. So a change in the barrier for electrons between insulators was no better than predicting none.", "caveats": ["By our own rule, a cell is partly crystallised if its cations' strongest Bragg peak is over half a perfect crystal's. Glassy ones have 0.15 to 0.4 of it, and some lie between.", "The hybrid's gaps of these glasses can miss those of real films by about 2 eV either way. Silica's is 9.9 eV against a measured 8.9 (Afanas'ev and Stesmans, 2000), and MgO's barriers on GaN are 2.3 eV for holes and 0.1 for electrons, against a measured 1.2 and 2.8 (Supardan and colleagues, 2019)."], "quench_ps": 14.4, "partly_crystallised": false, "density_g_cm3": 3.669, "optical_permittivity_zz": 2.667, "gap_ev": {"r2scan": 3.376, "hse06": 4.556, "dielectric_dependent_pbe0": 6.62, "dielectric_dependent_pbe0_with_vibrations": 6.321}, "cations": {"Ge": {"anions_around": 4.083, "median_bond_angstrom": 1.757}, "Mg": {"anions_around": 4.5, "median_bond_angstrom": 2.043}}, "largest_force_left_ev_angstrom": 0.036, "structure_from_learned_potential": {"lattice_angstrom": [[12.185, 0.0, 0.0], [0.0, 12.185, 0.0], [0.0, 0.0, 12.185]], "sites_fractional": [["O", 0.1569, 0.4368, 0.5354], ["O", 0.3536, 0.9805, 0.8233], ["O", 0.6554, 0.9013, 0.294], ["O", 0.407, 0.7173, 0.1424], ["O", 0.5529, 0.9254, 0.943], ["O", 0.7335, 0.0315, 0.8383], ["O", 0.8685, 0.6535, 0.8035], ["Ge", 0.3953, 0.393, 0.166], ["O", 0.8597, 0.8391, 0.1852], ["O", 0.0814, 0.8838, 0.6981], ["O", 0.2276, 0.5118, 0.7355], ["O", 0.5535, 0.9525, 0.683], ["O", 0.2023, 0.3823, 0.9522], ["O", 0.4742, 0.7874, 0.7933], ["Ge", 0.786, 0.7578, 0.5265], ["O", 0.0306, 0.1373, 0.2977], ["Ge", 0.653, 0.3225, 0.5059], ["Ge", 0.3732, 0.6801, 0.8158], ["O", 0.4316, 0.3806, 0.0218], ["O", 0.8269, 0.2344, 0.7318], ["O", 0.8662, 0.3069, 0.2818], ["Ge", 0.0045, 0.2727, 0.2588], ["Mg", 0.5625, 0.8338, 0.3966], ["Ge", 0.3649, 0.7323, 0.4983], ["Ge", 0.732, 0.3611, 0.7407], ["O", 0.6311, 0.2635, 0.2556], ["Ge", 0.1383, 0.6442, 0.1782], ["O", 0.0851, 0.3171, 0.7609], ["O", 0.2431, 0.8048, 0.4666], ["Ge", 0.8396, 0.0961, 0.7702], ["Ge", 0.4211, 0.8774, 0.9098], ["Ge", 0.3069, 0.8219, 0.1224], ["O", 0.444, 0.7023, 0.3727], ["O", 0.0988, 0.5392, 0.0865], ["O", 0.0807, 0.7109, 0.8552], ["O", 0.7856, 0.6086, 0.1726], ["Ge", 0.791, 0.8771, 0.3073], ["O", 0.0914, 0.655, 0.6201], ["O", 0.0972, 0.9192, 0.3176], ["O", 0.6594, 0.4541, 0.0464], ["Ge", 0.6106, 0.0514, 0.9075], ["O", 0.9574, 0.0972, 0.8511], ["Ge", 0.0393, 0.3997, 0.4623], ["O", 0.8704, 0.0202, 0.6543], ["O", 0.5223, 0.3271, 0.4478], ["Ge", 0.9763, 0.9928, 0.9496], ["O", 0.4116, 0.2732, 0.2405], ["O", 0.9144, 0.8732, 0.8919], ["O", 0.6771, 0.7524, 0.7359], ["Ge", 0.9755, 0.9328, 0.6109], ["Ge", 0.1401, 0.403, 0.0862], ["Ge", 0.7675, 0.5666, 0.0359], ["Ge", 0.7569, 0.2182, 0.3099], ["O", 0.95, 0.5156, 0.4712], ["O", 0.2539, 0.3999, 0.17], ["O", 0.314, 0.8834, 0.2535], ["O", 0.9776, 0.2873, 0.5168], ["Ge", 0.1965, 0.5576, 0.5992], ["O", 0.2419, 0.6165, 0.2751], ["O", 0.3105, 0.175, 0.0046], ["Ge", 0.7788, 0.1136, 0.0886], ["Ge", 0.2314, 0.9104, 0.3671], ["O", 0.7762, 0.6267, 0.5857], ["O", 0.4911, 0.1079, 0.3872], ["O", 0.8193, 0.25, 0.0601], ["O", 0.1766, 0.7615, 0.1048], ["Ge", 0.0083, 0.0174, 0.3741], ["Ge", 0.4509, 0.042, 0.7291], ["O", 0.1093, 0.983, 0.9839], ["O", 0.8477, 0.4254, 0.6691], ["O", 0.8725, 0.9724, 0.3798], ["O", 0.3949, 0.0988, 0.6106], ["O", 0.8833, 0.0251, 0.0555], ["Mg", 0.5539, 0.4907, 0.9154], ["O", 0.045, 0.0133, 0.514], ["Ge", 0.7262, 0.6367, 0.8], ["O", 0.2711, 0.7298, 0.7229], ["Ge", 0.2005, 0.3835, 0.7907], ["O", 0.3082, 0.6004, 0.5226], ["O", 0.906, 0.8116, 0.5812], ["Mg", 0.9624, 0.2974, 0.6703], ["O", 0.3481, 0.93, 0.0362], ["O", 0.9073, 0.6774, 0.0229], ["O", 0.3291, 0.3146, 0.8059], ["O", 0.4511, 0.5094, 0.2289], ["O", 0.6728, 0.502, 0.7805], ["Ge", 0.127, 0.7492, 0.7237], ["O", 0.6854, 0.3149, 0.8729], ["O", 0.6333, 0.3163, 0.6469], ["Ge", 0.3332, 0.2976, 0.9489], ["O", 0.3412, 0.7566, 0.9372], ["Ge", 0.564, 0.8091, 0.6645], ["O", 0.2698, 0.0381, 0.4225], ["O", 0.7271, 0.2088, 0.4511], ["O", 0.646, 0.1103, 0.0333], ["O", 0.7257, 0.4398, 0.4669], ["O", 0.4691, 0.7209, 0.5978], ["Ge", 0.9452, 0.735, 0.8939], ["Ge", 0.5123, 0.2389, 0.3343], ["Ge", 0.7556, 0.3554, 0.9925], ["Ge", 0.403, 0.0375, 0.4775], ["O", 0.0788, 0.3754, 0.326], ["Ge", 0.8955, 0.7035, 0.1693], ["O", 0.8047, 0.7511, 0.3841], ["O", 0.4433, 0.9008, 0.4759], ["O", 0.6841, 0.6423, 0.943], ["O", 0.0475, 0.2997, 0.121], ["O", 0.8535, 0.4624, 0.9768], ["O", 0.0129, 0.6704, 0.2432], ["Mg", 0.2506, 0.0387, 0.9613], ["Ge", 0.3851, 0.6349, 0.2574], ["O", 0.5209, 0.1287, 0.8228], ["O", 0.6546, 0.8192, 0.5365], ["Ge", 0.8294, 0.5014, 0.544], ["O", 0.4322, 0.5578, 0.8416], ["O", 0.7787, 0.0996, 0.2315]]}, "structure_after_r2scan": {"lattice_angstrom": [[12.111, -0.08, 0.172], [-0.08, 12.057, 0.173], [0.172, 0.173, 12.178]], "sites_fractional": [["O", 0.1423, 0.4339, 0.532], ["O", 0.349, 0.9712, 0.8193], ["O", 0.6771, 0.8724, 0.2812], ["O", 0.4077, 0.7182, 0.1407], ["O", 0.55, 0.9085, 0.9349], ["O", 0.7313, 0.0217, 0.8214], ["O", 0.8773, 0.6753, 0.8025], ["Ge", 0.3941, 0.3855, 0.1549], ["O", 0.8944, 0.823, 0.1927], ["O", 0.092, 0.8864, 0.681], ["O", 0.2163, 0.498, 0.7307], ["O", 0.5512, 0.95, 0.6737], ["O", 0.1999, 0.3673, 0.937], ["O", 0.4703, 0.7788, 0.7847], ["Ge", 0.7924, 0.7748, 0.5406], ["O", 0.0466, 0.1434, 0.2816], ["Ge", 0.6422, 0.3411, 0.5153], ["Ge", 0.3688, 0.6686, 0.8086], ["O", 0.4321, 0.371, 0.0099], ["O", 0.8299, 0.2447, 0.7536], ["O", 0.8668, 0.3054, 0.278], ["Ge", 0.006, 0.2784, 0.2508], ["Mg", 0.5682, 0.8301, 0.3875], ["Ge", 0.3653, 0.7207, 0.4943], ["Ge", 0.7366, 0.3667, 0.7442], ["O", 0.6294, 0.305, 0.2702], ["Ge", 0.1451, 0.6318, 0.1767], ["O", 0.0935, 0.2819, 0.7428], ["O", 0.2476, 0.8006, 0.4663], ["Ge", 0.8459, 0.1066, 0.7991], ["Ge", 0.4152, 0.8641, 0.9039], ["Ge", 0.3076, 0.8233, 0.132], ["O", 0.4455, 0.6939, 0.3672], ["O", 0.1315, 0.5452, 0.0634], ["O", 0.0865, 0.7294, 0.855], ["O", 0.7809, 0.6054, 0.1724], ["Ge", 0.8137, 0.8696, 0.3049], ["O", 0.0843, 0.6526, 0.6212], ["O", 0.1053, 0.9206, 0.3213], ["O", 0.6446, 0.4589, 0.0449], ["Ge", 0.6099, 0.0372, 0.9016], ["O", 0.9304, 0.1153, 0.9099], ["Ge", 0.03, 0.3996, 0.4524], ["O", 0.9369, 0.0748, 0.6881], ["O", 0.509, 0.3394, 0.4616], ["Ge", 0.9631, 0.9968, 0.9908], ["O", 0.4113, 0.2724, 0.243], ["O", 0.9124, 0.8833, 0.9151], ["O", 0.6775, 0.7571, 0.7297], ["Ge", 0.9838, 0.957, 0.617], ["Ge", 0.1429, 0.4021, 0.0693], ["Ge", 0.7561, 0.5668, 0.0372], ["Ge", 0.7462, 0.2341, 0.3165], ["O", 0.9418, 0.5157, 0.4562], ["O", 0.252, 0.3768, 0.1545], ["O", 0.3248, 0.8907, 0.2552], ["O", 0.9706, 0.2787, 0.5001], ["Ge", 0.1864, 0.5513, 0.5968], ["O", 0.2456, 0.5996, 0.2736], ["O", 0.3121, 0.1634, 0.001], ["Ge", 0.7563, 0.1102, 0.1062], ["Ge", 0.2395, 0.9128, 0.3701], ["O", 0.8015, 0.6413, 0.5998], ["O", 0.5012, 0.1205, 0.3908], ["O", 0.7967, 0.2484, 0.0704], ["O", 0.1747, 0.7651, 0.1232], ["Ge", 0.0159, 0.025, 0.3634], ["Ge", 0.4498, 0.0374, 0.7259], ["O", 0.0991, 0.9908, 0.013], ["O", 0.8507, 0.4246, 0.6608], ["O", 0.8775, 0.9897, 0.3541], ["O", 0.3947, 0.0975, 0.6088], ["O", 0.8647, 0.018, 0.0988], ["Mg", 0.5488, 0.4694, 0.9001], ["O", 0.0411, 0.0304, 0.5043], ["Ge", 0.735, 0.6482, 0.8013], ["O", 0.2701, 0.7181, 0.7121], ["Ge", 0.1997, 0.3614, 0.7768], ["O", 0.3034, 0.5895, 0.519], ["O", 0.8694, 0.8698, 0.6137], ["Mg", 0.9685, 0.2554, 0.654], ["O", 0.344, 0.9207, 0.0289], ["O", 0.9239, 0.6686, 0.024], ["O", 0.3329, 0.3007, 0.7953], ["O", 0.4518, 0.5032, 0.2132], ["O", 0.6834, 0.5112, 0.7841], ["Ge", 0.128, 0.7495, 0.7172], ["O", 0.67, 0.3236, 0.877], ["O", 0.6319, 0.3231, 0.6575], ["Ge", 0.3334, 0.2867, 0.9393], ["O", 0.3328, 0.7414, 0.9296], ["Ge", 0.5613, 0.8056, 0.6572], ["O", 0.2764, 0.0404, 0.4245], ["O", 0.7206, 0.2304, 0.4598], ["O", 0.6389, 0.095, 0.0275], ["O", 0.7082, 0.468, 0.4803], ["O", 0.4695, 0.7141, 0.5903], ["Ge", 0.9503, 0.7458, 0.9014], ["Ge", 0.5087, 0.2582, 0.3433], ["Ge", 0.7413, 0.3557, 0.9969], ["Ge", 0.4109, 0.0395, 0.476], ["O", 0.0777, 0.3833, 0.3159], ["Ge", 0.9052, 0.6843, 0.1682], ["O", 0.8441, 0.765, 0.4064], ["O", 0.4508, 0.9031, 0.4656], ["O", 0.6961, 0.6603, 0.9446], ["O", 0.0362, 0.3115, 0.1099], ["O", 0.8436, 0.4617, 0.9806], ["O", 0.014, 0.6268, 0.2397], ["Mg", 0.2433, 0.0295, 0.9621], ["Ge", 0.3886, 0.6264, 0.2531], ["O", 0.5208, 0.1194, 0.8208], ["O", 0.654, 0.8158, 0.529], ["Ge", 0.8281, 0.5124, 0.5448], ["O", 0.4285, 0.5448, 0.8314], ["O", 0.7279, 0.1101, 0.2472]]}, "run_times": ["r²SCAN and HSE06 on the channel's crystal in our DFT code (4 atoms): 11 s on 16 vCPUs (Intel Xeon).", "melt, quench and vibrations of the glass with PET-MAD, 6 runs (116 atoms): 2,576 to 3,053 s each on 4 vCPUs (AMD EPYC).", "r²SCAN relaxation of the glass in our DFT code, 6 runs (116 atoms): 198 to 528 s each on 16 vCPUs (AMD EPYC, Intel Xeon).", "levels of the glass in our DFT code, once with HSE06 and twice with dielectric-dependent PBE0, 6 runs (116 atoms): 455 to 645 s each on 16 vCPUs (AMD EPYC).", "melt and quench of the insulator on the channel with PET-MAD, 10 runs (296 atoms): 809 to 2,228 s each on 16 vCPUs (AMD EPYC, Intel Xeon).", "r²SCAN relaxation of the stack in our DFT code, 10 runs (386 atoms): 384 to 1,216 s each on 16 vCPUs (Intel Xeon)."]}